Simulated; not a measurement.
{"reaction": "GaEtCl2 → GaEtCl + Cl", "what": "Loss of Cl from dichloro(ethyl)gallium as a radical, in the gas", "ligands": {"Et": "ethyl"}, "about": "Each species is calculated as one uncharged molecule in vacuum, in its lowest form found, whatever its form in a real solid, liquid or vapour. Molecules are chosen to fill series, and some have never been made.", "series": ["Loss of Cl from MEtCl2 as a radical, in the gas", "Loss of X from GaEtX2 as a radical, in the gas", "Loss of Cl from GaCl2Z as a radical, in the gas"], "method": {"program": "The DFT code, in Gaussian basis sets, with all electrons and scalar relativity (X2C).", "structures": "Shapes, conformers and spins were searched with the learned potential OrbMol-v2. The lowest few of each spin were then relaxed in PBE0-D3(BJ), which also gave the harmonic vibrations. That used x2c-TZVPPall on C and H, and the energies' basis on other atoms.", "energies": "Single points on those structures, each with a search for lower electronic states, in x2c-TZVPPall (quadruple zeta from K on) with added diffuse functions, and with no counterpoise correction. Open shells are unrestricted, and so is a singlet where that lowers it. Each species has the spin that is lowest in ωB97M-V, which is the main method. ωB97M(2) is a double hybrid.", "CCSD(T)": "On restricted Hartree–Fock orbitals, in x2c-TZVPPall, plus MP2's change on going to x2c-QZVPPall with added diffuse functions. Hf to Hg instead have cc-pwCVTZ-PP and cc-pwCVQZ-PP, with core potentials. The valence is correlated, with any shells just under it, and the rest is frozen. It isn't extrapolated to a complete basis.", "thermal_terms": "An ideal gas at 1 bar, of rigid rotors with PBE0-D3(BJ)'s unscaled harmonic vibrations. The entropy of modes under about 100 cm⁻¹ is damped by Grimme's formula. Only one conformer counts, so entropies and free energies of floppy molecules are rough. All the methods share these terms, and the spin–orbit shift.", "charges_and_bond_orders": "Intrinsic charges and spin populations come from the DFT code's own form of intrinsic atomic orbitals, and bond orders are Wiberg–Mayer indices in similar orbitals.", "spin_orbit_coupling": "Only degenerate radicals' first-order lowering is counted, from their PBE0 orbitals, or for a free atom from the DFT code's built-in PBE atom."}, "check_against_measurements": "This reaction counts as unchecked, as the check had too few cases like it. On 36 measured main-group bond enthalpies (nearly all to H, halogens or alkyls, and none of them to Ga or In), ωB97M-V is off by a mean of 10 kJ/mol (3.1%), and passes the marks that were set beforehand.", "check_of_the_search": "Of 139 random reactions that were searched again, with 2.5 times the effort and other random starts, 0 of 263 species and 2 of 32 saddles came out over 4 kJ/mol lower. The largest fall in a barrier was 41 kJ/mol (13%). The reaction enthalpies moved by a mean of 0.1 kJ/mol (0.04%). That leaves out 1 whose repeat hadn't ended.", "products_less_reactants": {"enthalpy_at_298_K_kJ_per_mol": {"ωB97M-V": 423.9, "PBE0-D3(BJ)": 418.7, "r²SCAN-D4": 419.5, "ωB97M(2)": 427.0, "CCSD(T)": 424.7}, "agreement": "The 5 values agree on its sign. They span 8 kJ/mol, or 2% of ωB97M-V's.", "its_parts_kJ_per_mol": {"ωB97M-V electronic energy": 431.7, "spin–orbit shift": -3.7, "PBE0-D3(BJ) zero-point energy": -6.5, "heating to 298 K": 2.4}, "PBE0-D3(BJ)_entropy_at_298_K_J_per_mol_K": 146, "ωB97M-V_Gibbs_energy_at_1_bar_kJ_per_mol": {"298 K": 380, "500 K": 350, "700 K": 320}, "D3(BJ)_dispersion's_part_of_PBE0's_value_kJ_per_mol": 4.1}, "the_broken_bond_in_PBE0-D3(BJ)": {"ligand": "Cl", "distances_Å": {"Ga–Cl": 2.134}, "bond_order": 0.97, "relaxed_force_constant_N_per_m": 234, "ligand's_intrinsic_charge_e": -0.32, "ligand's_Bader_charge_e": -0.59, "electronic_energy_to_part_the_unrelaxed_fragments_kJ_per_mol": 433, "their_relaxation_afterwards_kJ_per_mol": {"the rest": -8, "the ligand": 0}}, "ceilings_on_the_rate": {"method": "A rough ceiling, as no path was searched: the equilibrium constant, times the rate at which the two products would rejoin if every collision of hard spheres 5 Å across did so, and at most kT/h. A barrier to rejoining, a change of spin or the need to line up makes the real rate lower, perhaps by powers of ten. It's the forward rate alone, in the high-pressure limit, so a small molecule at a reactor's pressure can be far slower, and a surface far faster. The rates aren't checked against measurements, and an error of 10 kJ/mol changes one 8-fold at 300 °C. The methods share their entropies, whose error can be tenfold too, and isn't in the spread.", "200 °C": {"log10_of_the_rate_per_s": {"ωB97M-V": -29.2, "PBE0-D3(BJ)": -28.7, "r²SCAN-D4": -28.7, "ωB97M(2)": -29.6, "CCSD(T)": -29.3}, "spread_across_methods_in_powers_of_ten": 0.9, "in_ωB97M-V": {"set_by": "the products' parting", "ΔH_kJ_per_mol": 424, "log10_of_the_prefactor_of_exp(−ΔH/RT)_per_s": 17.6}}, "300 °C": {"log10_of_the_rate_per_s": {"ωB97M-V": -21.1, "PBE0-D3(BJ)": -20.6, "r²SCAN-D4": -20.7, "ωB97M(2)": -21.4, "CCSD(T)": -21.1}, "spread_across_methods_in_powers_of_ten": 0.8, "in_ωB97M-V": {"set_by": "the products' parting", "ΔH_kJ_per_mol": 424, "log10_of_the_prefactor_of_exp(−ΔH/RT)_per_s": 17.6}}, "400 °C": {"log10_of_the_rate_per_s": {"ωB97M-V": -15.3, "PBE0-D3(BJ)": -14.9, "r²SCAN-D4": -15.0, "ωB97M(2)": -15.6, "CCSD(T)": -15.4}, "spread_across_methods_in_powers_of_ten": 0.6, "in_ωB97M-V": {"set_by": "the products' parting", "ΔH_kJ_per_mol": 424, "log10_of_the_prefactor_of_exp(−ΔH/RT)_per_s": 17.6}}}, "species": [{"species": "GaEtCl2", "name": "dichloro(ethyl)gallium", "formula": "C2H5Cl2Ga", "spin": "singlet", "starts_relaxed": {"by the learned potential": 24, "by DFT, until clearly higher": 2}, "in_PBE0-D3(BJ)": {"bonds_to_the_centre": [{"ligand": "Et", "count": 1, "distances_Å": {"Ga–C": 1.943}, "bond_order": 0.88, "relaxed_force_constant_N_per_m": 237, "ligand's_intrinsic_charge_e": -0.2}, {"ligand": "Cl", "count": 2, "distances_Å": {"Ga–Cl": 2.134}, "bond_order": 0.97, "relaxed_force_constant_N_per_m": 234, "ligand's_intrinsic_charge_e": -0.32}], "angles_degrees": {"C–Ga–Cl": [122, 124], "Cl–Ga–Cl": [114]}, "centre's_charge_e": {"intrinsic": 0.85, "Bader": 1.46}, "dipole_moment_D": 3.14, "highest_filled_level_eV": -8.45, "orbital_gap_eV": 7.27, "zero_point_energy_kJ_per_mol": 177.4, "entropy_at_298_K_J_per_mol_K": 377, "strongest_harmonic_infrared_bands_[cm⁻¹,km/mol]": [[390, 32], [427, 103], [572, 27], [3050, 26], [3133, 16]], "atoms_Å": "Ga 0.000 0.000 0.000; C 0.432 -2.255 1.798; C -0.505 -1.088 1.529; H 0.482 -2.938 0.949; H 1.451 -1.919 1.998; H 0.098 -2.829 2.666; H -0.561 -0.404 2.381; H -1.529 -1.422 1.343; Cl 1.716 -0.428 -1.195; Cl -1.087 1.721 -0.636"}}, {"species": "GaEtCl", "name": "chloro(ethyl)gallium", "formula": "C2H5ClGa", "spin": "doublet", "⟨S²⟩_in_ωB97M-V": 0.756, "starts_relaxed": {"by the learned potential": 24, "by DFT, until clearly higher": 2}, "in_PBE0-D3(BJ)": {"bonds_to_the_centre": [{"ligand": "Et", "count": 1, "distances_Å": {"Ga–C": 2.023}, "bond_order": 0.88, "relaxed_force_constant_N_per_m": 141, "ligand's_intrinsic_charge_e": -0.17}, {"ligand": "Cl", "count": 1, "distances_Å": {"Ga–Cl": 2.188}, "bond_order": 1.0, "relaxed_force_constant_N_per_m": 184, "ligand's_intrinsic_charge_e": -0.35}], "angles_degrees": {"C–Ga–Cl": [114]}, "centre's_charge_e": {"intrinsic": 0.53, "Bader": 0.88}, "centre's_intrinsic_spin_population": 0.65, "dipole_moment_D": 2.93, "highest_filled_level_eV": -5.86, "orbital_gap_eV": 2.97, "zero_point_energy_kJ_per_mol": 170.9, "entropy_at_298_K_J_per_mol_K": 358, "strongest_harmonic_infrared_bands_[cm⁻¹,km/mol]": [[356, 58], [460, 21], [1155, 42], [3035, 24], [3138, 18]], "atoms_Å": "Ga 0.000 0.000 0.000; C -1.766 1.982 1.298; C -1.164 1.654 -0.054; H -2.417 1.185 1.659; H -0.999 2.139 2.057; H -2.368 2.895 1.239; H -0.499 2.440 -0.423; H -1.915 1.472 -0.825; Cl 0.563 -0.642 2.015"}}, {"species": "Cl", "name": "chlorine atom", "formula": "Cl", "smiles": "[Cl]", "spin": "doublet", "⟨S²⟩_in_ωB97M-V": 0.752}], "run_times": ["search over shapes, conformers and spins, with the learned potential OrbMol-v2, 2 runs (9 to 10 atoms): 23 to 36 s each on 4 vCPUs (AMD EPYC).", "PBE0-D3(BJ) relaxations and vibrations, in the DFT code, 3 runs (1 to 10 atoms): 5 to 192 s each on 4 vCPUs (AMD EPYC, Intel Xeon).", "single points in four functionals, with PBE0's charges and bond orders, in the DFT code, 3 runs (1 to 10 atoms): 7 to 112 s each on 4 vCPUs (AMD EPYC, Intel Xeon).", "CCSD(T) in a triple-zeta basis, and MP2 in a quadruple-zeta one, in the DFT code (10 atoms): 24 s on 16 vCPUs (AMD EPYC).", "CCSD(T) in a triple-zeta basis, and MP2 in a quadruple-zeta one, in the DFT code (9 atoms): 149 s on 8 vCPUs (AMD EPYC).", "CCSD(T) in a triple-zeta basis, and MP2 in a quadruple-zeta one, in the DFT code (1 atoms): 4 s on 4 vCPUs (AMD EPYC).", "PBE0-D3(BJ) single points of the two unrelaxed fragments, in the DFT code (9 atoms): 8 s on 4 vCPUs (AMD EPYC)."]}